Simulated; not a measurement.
{"formula": "CaAlTaO5", "space_group": "C2/c", "property": "point defect", "of": {"defect": "Al on Ta's site"}, "method": {"name": "r²SCAN supercell at one k-point, searched from several starting structures in PBEsol, relaxed in VASP, given its energies by single points in our DFT code, corrected for its size, and set against HSE06's band edges", "program": "VASP 6.6.1 for the supercells' structures, with our DFT code for their energies, our DFT code for the band edges and the permittivity, and pydefect 0.10.1 for the correction", "known_error": "This sort of defect wasn't checked systematically, but donors' levels deeper than 0.1 eV were 0.4 eV from measured ones on average, and anion vacancies' 0.6 eV, and localised holes were up to 0.8 eV too deep; formation energies were 0.5 eV off for Schottky and Frenkel pairs, nearly all in halides, and a like calculation of neutral oxygen vacancies was 0.8 eV off. All those tests but the oxygen vacancies' had VASP's energies for the supercells, and not our DFT code's. The cells weren't relaxed again in our DFT code, which would usually change the energies only slightly. A capture's relaxation and emission peak are more sensitive to that."}, "notes": ["Charges from +2 to −2 were calculated, in a supercell of 80 atoms whose images lie 10.3 Å apart. There, at one mean-value k-point, away from Γ, VASP relaxed 17 defect structures with PBEsol, and then, with r²SCAN, the best at each charge that the defect held. A relaxation stops, often at its first step in the second functional, once it is predicted to gain under 4 meV more in the first or 8 meV in the second, and that gain is counted. One that runs out of steps may have up to 50 meV left. The size correction (after Kumagai and Oba) uses a static permittivity of 12 to 55 by axis.", "This Al has no valence electron left to give once the defect's charge is −2, so at +2 the further holes are on the host's atoms. Only the nearest neighbours are listed, so longer bonds may be left out. In such a compound of Ta, HSE06's gap may be too wide as well as too narrow, and the levels' depths err with it. The edges' error also passes into the formation energies of charged states, and of those with a shallow or localised carrier.", "The remaining notes are on the crystal's structure and ground state.", "In a wide-gap oxide of Ti, V, Nb, Ta, Mo or W, the gap in r²SCAN is typically 0 to 15% below the measured edge of absorption, by our tests."], "caution": "Some of these results are doubtful; see the notes after them.", "values": {"host_band_gap_eV": 5.54, "stable_charges": null, "transition_levels": [{"charges": "0/-1", "above_valence_band_eV": null, "below_conduction_band_eV": null}, {"charges": "-1/-2", "above_valence_band_eV": 1.97, "below_conduction_band_eV": 3.58, "kind": "hole localised at the defect"}], "formation_energy_with_fermi_level_at_valence_band_top_eV": {"0": null, "-1": 4.54, "-2": 6.51}, "formation_energy_with_fermi_level_in_mid_gap_eV": 0.97, "growth_for_these_energies": {"favours_the_defect": "most", "chemical_potentials_from_elements_at_0_K_eV": {"Al": -6.62, "Ta": -8.53}, "in_equilibrium_with": ["the phases into which the crystal would decompose, in its place", "O₂ gas at 1000 K and 1 bar", "solid Al₂O₃ from the Materials Project", "solid CaTa₂O₆ from the Materials Project", "solid Ca₂AlTaO₆ from OQMD"]}, "opposite_growth": {"chemical_potentials_from_elements_at_0_K_eV": {"Al": -1.5, "Ta": 0.0}, "in_equilibrium_with": ["the phases into which the crystal would decompose, in its place", "elemental Ta", "solid Al₂O₃ from the Materials Project", "solid CaTa₂O₆ from the Materials Project", "solid Ca₂AlTaO₆ from OQMD"], "adds_to_formation_energy_eV": 3.41}, "unpaired_electrons": {"-1": 1, "-2": 0}, "capture_of_a_carrier": {"charge_before": -1, "captures": "electron", "zero_phonon_line_eV": 3.57, "relaxation_energy_eV": 1.2, "mean_phonon_energy_meV": 71, "huang_rhys_factor": 16.9, "classical_barrier_to_nonradiative_capture_eV": 1.17, "emission_peak_if_radiative_eV": 2.37, "emission_width_at_300_K_eV": 0.73}}, "structure": {"cell": {"a": 6.719, "b": 8.939, "c": 7.368, "beta": 114.4}, "sites": [["Ca", "4e", 0, 0.3325, 0.25], ["Al", "4e", 0, 0.6835, 0.25], ["Ta", "4a", 0, 0, 0], ["O", "4e", 0, 0.0744, 0.25], ["O", "8f", 0.1037, 0.2038, 0.6128], ["O", "8f", 0.1913, 0.4419, 0.9127]], "relaxed_in": "r²SCAN", "starting_structure": "a calculated one from the Materials Project"}, "ground_state": {"method": "r²SCAN", "program": "our DFT code", "energy_above_hull_meV_per_atom": 7, "magnetic_order": "none"}, "notes_on_the_results": {"notes": ["Aligned by the mean electrostatic potential, HSE06's valence-band top lies 0.76 eV below r²SCAN's, and its conduction-band bottom 0.31 eV above r²SCAN's, whose gap is 4.47 eV with the supercell's settings. These values leave out spin–orbit coupling, which narrows the ground state's gap by 0.05 eV. Unless it is said below, a deep level stays put while those edges move, so its depth changes by that edge's shift.", "The formation energies and levels are from single points in our DFT code with r²SCAN, at the same k-point, on the structures that VASP relaxed: the perfect cell's and the defect's at charges of +2, +1, 0, −1 and −2, and also as the trapped hole distorts it. The elements' energies are our DFT code's too, as the chemical potentials are. The structures, the spins, the orbitals that decide which states count and the relaxation that follows a capture are VASP's. So are r²SCAN's own gap and band edges above, and the energy by which the perfect crystal traps a carrier, which therefore compares only roughly with the energies here.", "The level (0/−1) isn't given: a further hole may well be held like the one before it, but this method can't show how deeply. At the level (−1/−2) the hole is localised on a single O (one with 2 Al and 1 Ca neighbours). Its energy is taken from the orbital that it empties, in the distorted cell with that orbital filled, since r²SCAN would spread it out, and moves with the valence-band top from r²SCAN to HSE06.", "At a charge of −2, it has 6 O at 1.89 to 1.98 Å, where Ta had 6 O at 1.96 to 2.00 Å. At a charge of +1, with one unpaired electron and 90% of the atoms' spin on two O, it has 5 O at 1.75 to 2.00 Å, where Ta had 6 O at 1.96 to 2.00 Å (of which 1 O is now 2.55 Å away), and lies 0.5 Å off the site, and one O atom has moved 1.1 Å off its site, and two O have formed a bond of 1.35 Å. At a charge of +2, it has 5 O at 1.73 to 2.03 Å, where Ta had 6 O at 1.96 to 2.00 Å (of which 1 O is now 2.71 Å away), and lies 0.6 Å off the site, and one O atom has moved 1.1 Å off its site, and two O have formed a bond of 1.31 Å. At a charge of −1 the defect has the localised hole. 78% of its orbital is on one O, with 9% on another O nearby. The first O's 2 bonds to Al, of 1.72 to 1.89 Å, lengthen by 0.08 Å, and its bond to Ca, of 2.33 Å, lengthens by 0.17 Å.", "These energies put the crystal 7 meV per atom above its competing phases of other formulas, which is within the functional's error, so it is taken as level with them, which narrows the chemical potentials' range or fixes them.", "At a charge of −1 the defect can capture an electron from the conduction-band bottom, which frees 3.57 eV. The atoms then move, by 2.7 amu^½ Å in mass-weighted distance, and give 1.20 eV to phonons, so the emission peaks at 2.37 eV. Of that relaxation, 0.40 eV is the correction for the cell's size, mostly for the ions' polarisation beyond it. The motion and its forces are only those within the cell. By the forces that set off that motion, the phonons' mean energy is 71 meV, and so the Huang–Rhys factor is 17. That makes the band 0.69 eV wide at half its height in the cold, and 0.73 eV at 300 K. The two states' parabolas cross 1.2 eV up, which is the classical barrier to capture without light. Any error in HSE06's gap passes into these energies. Stiff modes rule the phonons' mean energy, so the Huang–Rhys factor is a lower bound. The electron is taken from its band's edge, though by this method it first traps itself in this crystal, by 0.36 eV, which would lower the zero-phonon line by as much. In our tests in GaN, this method's emission peaks were 0.15 to 0.9 eV too low.", "These further numbers aren't settled. A state at a charge of 0 isn't counted, since this method can't put a further, loosely held hole on the same footing as the trapped first one. If it is counted, then by r²SCAN's own states, at +2, +1, 0, −1 and −2, without the trapped one, the metastable (0/−1) lies 0.75 eV above the valence-band top, and (+1/−1) lies 1.47 eV above the valence-band top.", "By this method a hole also traps itself in the perfect crystal, by 1.01 eV, so no more than the rest of its depth binds it to the defect. Whether a charge more positive than 0 is stable isn't known, since that turns on an energy that this method can't give.", "These numbers aren't settled, and are only for information. The charges that came out stable are +2, +1, −1 and −2. With the Fermi level at the valence-band top, the formation energy came out at 1.66 eV at a charge of +2, 2.09 eV at +1 and 4.47 eV or less at 0. A bound isn't a run's energy, but that of the next charge with a weakly bound carrier added. Counted from the valence-band top, the runs put the level (+2/+1) at 0.43 eV and the level (+1/−1) at 1.23 eV.", "O₂ is taken as no richer than at 1000 K and 1 bar, and all else is at 0 K. With the Fermi level less than 2.29 eV below the conduction-band bottom its energy is below zero, so it would form until it had pushed the Fermi level back."]}, "run_times": {"this_property": ["Our DFT code, r²SCAN single point (16 atoms, 48 k-points): 11 s on 4 vCPUs (Intel Xeon Platinum 8488C).", "Our DFT code, HSE06 single point with band energies (16 atoms, 30 k-points, bands at 2 k-points): 37 s on 16 vCPUs (AMD EPYC).", "Our DFT code, r²SCAN single point with band energies (16 atoms, 96 k-points, bands at 4 k-points): 16 s on 4 vCPUs (AMD EPYC).", "Our DFT code, r²SCAN DFPT Γ-point phonons, permittivity and Born charges with their ground state (16 atoms, 48 k-points, further k-points of its own for the field's response): 32 s on 16 vCPUs (AMD EPYC).", "pydefect, finite-size charge corrections, 26 runs: 2 to 7 s each on 4 vCPUs (AMD EPYC), summing to 88 s.", "Our DFT code, r²SCAN single point, 7 runs (80 atoms, 1 k-point): from 29 s (charged cell) to 60 s (spin-polarised, charged cell) on 4 vCPUs (Intel Xeon), summing to 5.2 min.", "Our DFT code, r²SCAN single point with band energies (16 atoms, 96 k-points, bands at 15 k-points): 23 s on 4 vCPUs (Intel Xeon).", "Its runs, timed or not, include those on the perfect crystal, and any on an element, but not those behind its hull of competing phases."]}}